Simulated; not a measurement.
{"formula": "CaLuNi2Al4", "space_group": "Amm2", "property": "relaxed structure and formation energy", "method": {"name": "r²SCAN", "program": "dft", "known_error": "On alloys and other crystals with few anions or none in our tests, it missed measured formation enthalpies by 0.05 eV per atom and volumes by 1.5% on average. Its competing phases and elements may have used any of our builds. Put on one zero, their energies agreed within 0.13 meV per atom in nine of ten, but about one magnetic run in fifty ended in another state."}, "notes": ["A learned potential took the relaxation's first steps, and DFT finished it. No distortion of lower symmetry was looked for, except any that an order of spins or orbitals brings, so the crystal may be unstable against one.", "The hull is built from a list of measured and predicted phases of these elements, in the same method. Most of those were relaxed by a learned potential and then loosely by DFT, which in a few left the potential's cell as it was.", "In our tests the cohesive energies of 22 transition metals missed by 0.4 eV per atom on average, and a compound carries its elements' errors in proportion.", "The states at the Fermi level are averaged over about 0.1 eV.", "A label such as Ni1 counts that element's sites, in the structure's order.", "Our list of phases has no other structure of this formula, so none was compared."], "values": {"formation_energy_eV_per_atom": -0.57, "energy_above_hull_meV_per_atom": 21, "cohesive_energy_eV_per_atom": 4.33, "band_gap_eV": 0.0, "states_at_fermi_level_per_eV_per_atom": 0.46, "unenhanced_sommerfeld_coefficient_mJ_per_K2_per_mol_of_atoms": 1.07, "density_g_per_cm3": 5.22, "volume_Å3_per_atom": 17.5, "magnetic_order": "none", "dimensions_of_bonding": 3, "is_polar": true, "nearest_neighbours_Å": {"Ni–Al": 2.43, "Ca–Ni": 2.75, "Lu–Ni": 2.76}, "neighbours": {"Ca": "3 Ni (1 at 2.75 and 2 at 3.03 Å) and 10 Al (4 at 3.12, 2 at 3.13 and 4 at 3.28 Å)", "Lu": "3 Ni (1 at 2.76 and 2 at 3.03 Å) and 10 Al (4 at 3.09, 2 at 3.12 and 4 at 3.27 Å)", "Ni1": "6 Al (2 at 2.47 and 4 at 2.49 Å) and 3 Ca (1 at 2.75 and 2 at 3.03 Å)", "Ni2": "6 Al (2 at 2.43 and 4 at 2.47 Å) and 3 Lu (1 at 2.76 and 2 at 3.03 Å)", "Al1": "3 Ni (1 at 2.43 and 2 at 2.49 Å), 3 Al (1 at 2.73 and 2 at 2.79 Å), 2 Lu at 3.09 Å and 3 Ca (1 at 3.13 and 2 at 3.28 Å)", "Al2": "3 Ni at 2.47 Å, 3 Al (1 at 2.66 and 2 at 2.79 Å), 3 Lu (1 at 3.12 and 2 at 3.27 Å) and 2 Ca at 3.12 Å"}, "shortest_distances_of_other_pairs_Å": {"Ca–Lu": 3.66}, "lowest_mixture_of_other_formulas": [{"formula": "CaNiAl2", "space_group": "Cmcm", "share_of_atoms": 0.5, "formation_energy_eV_per_atom": -0.5, "structure_is_by_analogy": true}, {"formula": "LuNiAl2", "space_group": "Cmcm", "share_of_atoms": 0.5, "formation_energy_eV_per_atom": -0.683, "structure_is_from": "the Materials Project"}], "energy_above_that_mixture_meV_per_atom": 21}, "structure": {"cell": {"a": 6.938, "b": 4.018, "c": 10.046}, "sites": [["Ca", "2a", 0, 0, 0], ["Lu", "2b", 0.5, 0, 0.1153], ["Ni", "2a", 0, 0, 0.274], ["Ni", "2b", 0.5, 0, 0.8408], ["Al", "4c", 0.1968, 0, 0.7192], ["Al", "4c", 0.3085, 0, 0.3958]], "relaxed_in": "r²SCAN", "before_relaxation": {"source": "a calculated one from the Open Quantum Materials Database", "space_group": "Amm2", "cell": {"a": 6.964, "b": 4.06, "c": 10.012}, "sites": [["Ca", "2a", 0, 0, 0], ["Lu", "2b", 0.5, 0, 0.1192], ["Ni", "2a", 0, 0, 0.276], ["Ni", "2b", 0.5, 0, 0.8435], ["Al", "4c", 0.1972, 0, 0.7175], ["Al", "4c", 0.3073, 0, 0.4025]]}}, "notes_on_the_results": {"notes": ["The formation energy is relative to fcc Ca, hcp Lu (ferromagnetic in r²SCAN, unlike the real metal; the moments lower that metal by about 25 meV per Lu atom), ferromagnetic fcc Ni and fcc Al.", "The relaxed crystal is itself among the listed phases, one from OQMD.", "No lower state came from starting with parallel spins."]}, "run_times": {"relaxation_and_ground_state": ["The learned potential PET-OMat, first guess at the structure, which DFT may not use (8 atoms): 11 s on 4 vCPUs (AMD EPYC).", "r²SCAN single point, 5 runs (8 atoms): from 14 s (72 k-points, spin-polarised) to 28 s (600 k-points) on 4 vCPUs (Intel Xeon), summing to 1.7 min.", "r²SCAN relaxation (8 atoms, 288 k-points, 5 steps): 11 s on 16 vCPUs (Intel Xeon).", "r²SCAN single point with band energies (8 atoms, 320 k-points, bands at 286 k-points): 21 s on 16 vCPUs (Intel Xeon).", "Together these used 16 vCPU-minutes."]}}